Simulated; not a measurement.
{"formula": "C16H12N2O4PbS", "space_group": "P-1", "property": "band gap", "method": {"name": "HSE06, without phonons or spin–orbit coupling, but for the values that name the coupling", "program": "dft", "known_error": "In our tests on 150 semiconductors to which it gave 1 to 4 eV, HSE06 missed the measured gap by 0.3 eV on average, and was up to about 1 eV too narrow in ionic ones."}, "notes": ["HSE06's band edges were sought on its k-mesh, at points where the ground state's bands lie at or near their edges, and where its own levels pointed to a narrower gap. So a place that symmetry doesn't fix is usually taken from those bands, and is only rough.", "The change that spin–orbit coupling makes to the gap is from HSE06 made self-consistent with it.", "Coordinates of k are in the reciprocal axes of the conventional cell."], "structure": {"cell": {"a": 8.126, "b": 8.729, "c": 10.749, "alpha": 76.35, "beta": 80.64, "gamma": 78.05}, "sites": [["N", "2i", 0.0672, 0.2391, 0.3542], ["N", "2i", 0.1883, 0.5129, 0.5976], ["H", "2i", 0.0546, 0.0491, 0.7888], ["H", "2i", 0.1821, 0.7308, 0.1672], ["H", "2i", 0.1463, 0.9432, 0.9739], ["H", "2i", 0.234, 0.1204, 0.2299], ["H", "2i", 0.2652, 0.9247, 0.6342], ["H", "2i", 0.3, 0.9549, 0.0696], ["H", "2i", 0.3793, 0.921, 0.4015], ["H", "2i", 0.3547, 0.3079, 0.6575], ["H", "2i", 0.3903, 0.4968, 0.2476], ["H", "2i", 0.4127, 0.3006, 0.1449], ["H", "2i", 0.4975, 0.2909, 0.4332], ["H", "2i", 0.4999, 0.7192, 0.0127], ["Pb", "2i", 0.0608, 0.5364, 0.8324], ["C", "2i", 0.0036, 0.1416, 0.7113], ["C", "2i", 0.0084, 0.2475, 0.4776], ["C", "2i", 0.0757, 0.1336, 0.5825], ["C", "2i", 0.1275, 0.74, 0.2648], ["C", "2i", 0.1289, 0.6256, 0.4975], ["C", "2i", 0.1952, 0.1246, 0.3307], ["C", "2i", 0.1966, 0.6218, 0.368], ["C", "2i", 0.1911, 0.1805, 0.9622], ["C", "2i", 0.2126, 0.0134, 0.5548], ["C", "2i", 0.2529, 0.0014, 0.9759], ["C", "2i", 0.2744, 0.0108, 0.4281], ["C", "2i", 0.3141, 0.3961, 0.5735], ["C", "2i", 0.3331, 0.499, 0.3458], ["C", "2i", 0.3329, 0.6554, 0.9036], ["C", "2i", 0.3918, 0.3856, 0.4486], ["C", "2i", 0.4719, 0.7431, 0.9134], ["O", "2i", 0.0748, 0.2216, 0.0465], ["O", "2i", 0.2589, 0.2734, 0.8684], ["O", "2i", 0.2678, 0.5725, 0.0029], ["O", "2i", 0.2897, 0.6718, 0.7912], ["S", "2i", 0.4224, 0.9569, 0.8517]], "relaxed_in": "r²SCAN+rVV10", "starting_structure": "a measured one from the Crystallography Open Database"}, "values": {"band_gap_eV": 3.08, "gap_type": "indirect, but nearly direct", "valence_top_at": "near k = (0.29, −0.2, 0.05)", "conduction_bottom_at": "zone-boundary point k = (0, 0.5, 0)", "least_direct_gap_eV": 3.11, "least_direct_gap_at": "near k = (0.29, −0.06, 0.06)", "band_gap_with_spin_orbit_eV": 3.08, "least_direct_gap_with_spin_orbit_eV": 3.11}, "ground_state": {"method": "r²SCAN+rVV10", "program": "dft", "energy_above_hull_meV_per_atom": 201, "band_gap_eV": 2.16, "band_gap_with_spin_orbit_eV": 2.16, "magnetic_order": "none"}, "notes_on_the_results": {"notes": ["At their nearest, the two edges' k-points lie 0.29 Å⁻¹ apart."]}, "run_times": {"this_property": ["HSE06 single point with band energies, 2 runs (72 atoms): 33 s (8 k-points, bands at 2 k-points) and 44 s (12 k-points, bands at 8 k-points) on 32 vCPUs (AMD EPYC).", "HSE06+SOC single point with band energies (72 atoms, 8 k-points, bands at 2 k-points): 2.9 min on 32 vCPUs (AMD EPYC).", "Together these used 2.2 vCPU-hours."]}}